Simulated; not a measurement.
{"formula": "CrNbVO6", "space_group": "P4_2nm", "property": "band gap and magnetic moments under pressure", "method": {"name": "r²SCAN+U (U = 1 eV on Cr and 1 eV on V), from cells of slightly less and more volume with the shape and atoms relaxed, at 0 K", "program": "dft", "known_error": "In our tests of r²SCAN on nine mostly stiff crystals without moments, the gap's dE/d ln V was on average 1.0 eV from the measured one and its dE/dP 7 meV per GPa, though a soft crystal's error per GPa can be many times that, and those tests say nothing of a magnet's slopes."}, "notes": ["The remaining notes are on the crystal's structure and ground state.", "In our tests on oxides, the gap in r²SCAN with a U missed measured ones by 0.5 eV on average, and was about as often too wide as too narrow.", "r²SCAN+U can choose the wrong magnetic order, or give one to a crystal that really has none."], "caution": "Some of these results are doubtful; see the notes after them.", "values": {"gap_slope_with_pressure_meV_per_GPa": -6.0, "gap_slope_with_log_volume_eV": 1.42, "least_direct_gap_slope_with_log_volume_eV": 0.97, "log_moment_slope_with_log_volume": 0.32, "hydrostatic_bulk_modulus_GPa": 238}, "structure": {"cell": {"a": 4.583, "c": 8.994}, "sites": [["Cr", "2a", 0, 0, 0], ["Nb", "2a", 0, 0, 0.3363], ["V", "2a", 0, 0, 0.6684], ["O", "4c", 0.1927, 0.1927, 0.8305], ["O", "4c", 0.1971, 0.1971, 0.4987], ["O", "4c", 0.2053, 0.2053, 0.1662]], "relaxed_in": "r²SCAN+U (U = 1 eV on Cr and 1 eV on V)", "starting_structure": "a calculated one from the Alexandria database"}, "ground_state": {"method": "r²SCAN+U", "program": "dft", "energy_above_hull_meV_per_atom": 9, "band_gap_eV": 0.94, "magnetic_order": "ferromagnetic"}, "notes_on_the_results": {"notes": ["With 2% less and more volume (steps of 0.02 in ln V), and the shape and atoms relaxed, in the same magnetic order, the pressure changes by +4.98 and −4.53 GPa, which is a bulk modulus of 238 GPa. Each 1% of volume changes a by 0.37% and c by 0.26%.", "The r²SCAN+U gap changes by −30 meV when squeezed and by +27 meV when stretched, so dE/d ln V is 1.42 eV and dE/dP is −6.0 meV per GPa.", "The least direct gap changes by −22 meV when squeezed and by +17 meV when stretched, so its dE/d ln V is 0.97 eV and its dE/dP is −4.1 meV per GPa.", "The integral of the spin density's size, which is 0.48 μB per atom, changes by −0.61% when squeezed and by +0.67% when stretched, so d ln m/d ln V is 0.32. The net moment doesn't change.", "Its elastic constants didn't settle whether the structure is mechanically stable, and these results are for it with its symmetry kept.", "A slope of under 1 eV in the volume is within the method's error, so even its sign is unsure."]}, "run_times": {"this_property": ["r²SCAN+U relaxation in a fixed cell, 5 runs (18 atoms, 192 k-points, spin-polarised): from 21 s (2 steps) to 48 s (6 steps) on 16 vCPUs (AMD EPYC), summing to 2.9 min.", "r²SCAN+U single point with band energies, 3 runs (18 atoms, 192 k-points, bands at 35 k-points, spin-polarised): 19 to 34 s each on 16 vCPUs (AMD EPYC), summing to 79 s.", "Together these used 67 vCPU-minutes."]}}